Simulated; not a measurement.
{"formula": "KMgRhCl6", "space_group": "P312", "property": "spin–orbit splittings at the band edges", "method": {"name": "r²SCAN with spin–orbit coupling", "program": "dft", "known_error": "In our tests on 11 semiconductors with no atom heavier than tellurium, r²SCAN's split-off energies were typically 5% under the measured ones (in Carrier and Wei, arXiv:cond-mat/0403409), while its gaps are usually too narrow, and its spin splittings have had only one test against measurement (Sakano et al., arXiv:1205.3005)."}, "notes": ["The bands, and so the gap, were made self-consistent with spin–orbit coupling, with no atom moved.", "Coordinates of k are in the reciprocal axes of the conventional cell.", "The remaining notes are on the crystal's structure and ground state.", "In our tests on compounds of Rh, Ir, Pd, Pt or Au with oxygen or a halogen, the gap in r²SCAN+rVV10 was typically 30 to 50% narrower than HSE06's, which may itself be too wide."], "values": {"r²SCAN_gap_without_the_coupling_eV": 2.23, "r²SCAN_gap_with_the_coupling_eV": 2.19, "valence_top_at": "near k = (0.42, 0.17, 0)", "conduction_bottom_at": "near k = (0.33, 0.33, 0.29)", "valence_spin_splitting_meV": 58, "valence_spin_splitting_coefficient_α_eV_Å": 0.16, "conduction_spin_splitting_meV": 7}, "structure": {"cell": {"a": 6.245, "c": 6.876}, "sites": [["K", "1a", 0, 0, 0], ["Mg", "1d", "1/3", "2/3", 0.5], ["Rh", "1f", "2/3", "1/3", 0.5], ["Cl", "6l", 0.3708, 0.0166, 0.3019]], "relaxed_in": "r²SCAN+rVV10", "starting_structure": "a calculated one from the Alexandria database"}, "ground_state": {"method": "r²SCAN+rVV10", "program": "dft", "energy_above_hull_meV_per_atom": 25, "magnetic_order": "none"}, "notes_on_the_results": {"notes": ["Without the coupling, neither edge is a threefold level that lies clear of the other bands, so no split-off energy is given.", "Spins at the valence edge: the band's two branches lie 58 meV apart. The edge lies 0.168 Å⁻¹ from M, where time reversal makes them meet, and 11 meV higher than the band there. Near M they part by 2αk, with a linear coefficient α of 0.16 eV Å roughly along [0 1 0] and next to nothing across it. The spins keep mostly to one axis, roughly along [0 1 2]. Their component along it makes up 100% of their squared length, with each direction of k weighted by its splitting squared. The points that are equivalent to it, or nearly, have other axes, and over them all the share is 86%. Rashba's pattern makes up 47% of the spins' squared length, with the same weights.", "Spins at the conduction edge: the band's two branches lie 7.3 meV apart. The edge is a valley away from the k-points at which time reversal makes them meet, so it has no linear coefficient."]}, "run_times": {"this_property": ["r²SCAN single point, 2 runs (9 atoms): 6 s (4×4×4 k-mesh) and 25 s (192 k-points) on 4 vCPUs.", "r²SCAN single point with band energies, 3 runs (9 atoms, 4×4×4 k-mesh): from 20 s (bands at 12 k-points) to 35 s (bands at 55 k-points) on 4 vCPUs (Intel Xeon), summing to 77 s.", "r²SCAN+SOC single point with band energies (9 atoms, 4×4×4 k-mesh, with a search for the band edges over many further k-points): 11 s on 16 vCPUs (AMD EPYC).", "Together these used 10 vCPU-minutes."]}}